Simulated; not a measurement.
{"formula": "Sc2Pt2Ga3Sn", "space_group": "Cm", "property": "electric field gradients and quadrupole couplings", "method": {"name": "r²SCAN", "program": "dft", "known_error": "These runs use's own PAW data, which differ from the ground state's."}, "notes": ["The gradients are for atoms at rest. Vzz is the tensor's principal value of largest size. A coupling is the size of eQVzz/h, for the isotope's tabulated quadrupole moment Q (Stone, IAEA, INDC(NDS)-0833, 2021). A site's number counts its element's sites in the structure's order.", "Spin–orbit coupling is left out, which can move the gradients at and beside Pt and Sn. In our tests it moved some heavy elements' by next to nothing, and Bi's in Bi₂Se₃ by over half.", "The remaining notes are on the crystal's structure and ground state.", "r²SCAN puts grey tin, the reference for Sn, about 0.1 eV per atom too far below white tin, the metal (against the real difference in Mehl et al., arXiv:2010.07168). So a metal's formation energy can be about 0.1 eV too high for each Sn atom, as our fit to measured intermetallics also finds, with a wide scatter. That changes its energy above the hull only where elemental Sn is a competing phase."], "caution": "Some of these results are doubtful; see the notes after them.", "structure": {"cell": {"a": 9.916, "b": 4.266, "c": 6.73, "beta": 90.77}, "sites": [["Sc", "2a", 0, 0, 0], ["Sc", "2a", 0.164, 0, 0.5336], ["Pt", "2a", 0.28, 0, 0.0162], ["Pt", "2a", 0.8722, 0, 0.5379], ["Ga", "2a", 0.4499, 0, 0.7324], ["Ga", "2a", 0.7058, 0, 0.8251], ["Ga", "2a", 0.7228, 0, 0.2234], ["Sn", "2a", 0.4584, 0, 0.3185]], "relaxed_in": "r²SCAN", "starting_structure": "a calculated one from the Open Quantum Materials Database"}, "values": {"sites": {"Sc1": {"Vzz_1e21_V_per_m2": -2.79, "asymmetry": 0.79, "isotope": "45Sc", "quadrupole_coupling_size_MHz": 14.9, "highest_NQR_line_MHz": 2.97}, "Sc2": {"Vzz_1e21_V_per_m2": 2.77, "asymmetry": 0.75, "isotope": "45Sc", "quadrupole_coupling_size_MHz": 14.7, "highest_NQR_line_MHz": 2.96}, "Pt1": {"Vzz_1e21_V_per_m2": 12.8, "asymmetry": 0.55, "Vzz_axis": "along c"}, "Pt2": {"Vzz_1e21_V_per_m2": 12.5, "asymmetry": 0.46, "Vzz_axis": "at 26° to its shortest bond (to Ga)"}, "Ga1": {"Vzz_1e21_V_per_m2": -2.81, "asymmetry": 0.83, "isotope": "69Ga", "quadrupole_coupling_size_MHz": 11.6, "highest_NQR_line_MHz": 6.43}, "Ga2": {"Vzz_1e21_V_per_m2": 3.16, "asymmetry": 0.96, "isotope": "69Ga", "quadrupole_coupling_size_MHz": 13.1, "highest_NQR_line_MHz": 7.46}, "Ga3": {"Vzz_1e21_V_per_m2": 5.67, "asymmetry": 0.23, "isotope": "69Ga", "quadrupole_coupling_size_MHz": 23.4, "highest_NQR_line_MHz": 11.8}, "Sn": {"Vzz_1e21_V_per_m2": 4.67, "asymmetry": 0.44}}}, "ground_state": {"method": "r²SCAN", "program": "dft", "energy_above_hull_meV_per_atom": 39, "magnetic_order": "none"}, "notes_on_the_results": {"notes": ["By Löwdin's projections in the DFT code, Pt1's d orbitals hold 8.97 electrons, and dxy + dx²−y² − (dxz + dyz)/2 − dz² is +0.03, with z along the axis of Vzz; Pt2's d orbitals hold 8.99 electrons, and dxy + dx²−y² − (dxz + dyz)/2 − dz² is +0.04, with z along the axis of Vzz. These counts move charge from anions to cations, so they compare only between sites with like neighbours, and to about 0.03 electron. A positive imbalance makes Vzz more positive, but uneven p orbitals, which aren't counted, often outweigh it.", "The gradient at Pt1 and Pt2 is what is left of large parts that cancel.", "At Sc1, Sc2, Ga1, Ga2, Ga3 and Sn, a coarser mesh of k-points may change the gradient by up to a quarter, or by 0.04 × 10²¹ V/m² where it is small.", "We haven't compared a gradient at Pt1 and Pt2 with measurement, so the known error doesn't cover it.", "Where the asymmetry is near 1, Vzz's sign and axis say little."]}, "run_times": {"this_property": ["r²SCAN single point with electric field gradients (8 atoms, 2,916 k-points): 63 s on 16 vCPUs (Intel Xeon).", "r²SCAN single point with electric field gradients on a coarser k-mesh as a check (8 atoms, 1,350 k-points): 95 s on 4 vCPUs (Intel Xeon).", "r²SCAN single point (8 atoms, 600 k-points): 23 s on 16 vCPUs (AMD EPYC).", "Together these used 29 vCPU-minutes."]}}